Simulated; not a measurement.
{"formula": "La2SnS5", "space_group": "Pbam", "property": "point defect", "of": {"defect": "Mn on Sn's site"}, "method": {"name": "HSE06 supercell at one k-point, with the atoms held where r²SCAN left them after a search in PBEsol, and corrected for its size", "program": "VASP 6.6.1, with our DFT code for the band gap and the permittivities, and pydefect 0.10.1 for the correction", "known_error": "Twelve levels of V to Ni in five semiconductors, none an oxide or halide, lay 0.2 eV too near the valence band on average and up to 0.75."}, "notes": ["Charges from +3 to −1 were calculated, in a supercell of 64 atoms whose images lie 11.3 Å apart. There, at one mean-value k-point, away from Γ, VASP relaxed 29 defect structures with PBEsol, and then, with r²SCAN, the best at each charge that the defect held. A relaxation stops, often at its first step in the second functional, once it is predicted to gain under 4 meV more in the first or 8 meV in the second, and that gain is counted. One that runs out of steps may have up to 50 meV left. The size correction (after Kumagai and Oba) uses a static permittivity of 22 to 27 by axis, from our DFT code's perturbation theory with r²SCAN. That functional gives this crystal a direct gap of only 0.31 eV, so the permittivity is a rough one, from a coarse k-mesh that avoids the points of high symmetry.", "Where Mn has a partly filled d or f shell, its levels are less sure, since its structures and spins come from semilocal functionals, and a hybrid too can misplace such a shell.", "Only the nearest neighbours are listed, so longer bonds may be left out."], "caution": "Some of these results are doubtful; see the notes after them.", "structure": {"cell": {"a": 7.978, "b": 11.352, "c": 4.024}, "sites": [["La", "4g", 0.0742, 0.3312, 0], ["Sn", "2b", 0, 0, 0.5], ["S", "2d", 0, 0.5, 0.5], ["S", "4g", 0.1867, 0.0697, 0], ["S", "4h", 0.1431, 0.7987, 0.5]], "relaxed_in": "r²SCAN", "starting_structure": "a calculated one from the Materials Project"}, "values": {"host_band_gap_eV": 0.59, "stable_charges": [0, -1], "transition_levels": [{"charges": "0/-1", "above_valence_band_eV": null, "below_conduction_band_eV": null}]}, "ground_state": {"method": "r²SCAN", "program": "our DFT code", "energy_above_hull_meV_per_atom": 0, "magnetic_order": "none"}, "notes_on_the_results": {"notes": ["VASP then ran HSE06 on three of the defect's structures and on the perfect cell, with the atoms held. Those are the states that were stable in r²SCAN or might become so, with any other spin that lay lowest in PBEsol but that neither of the two could hold, and the hybrid hasn't tested any other charge. The valence-band top is the perfect cell's highest level, moved by r²SCAN's step from its k-point to the true top, and the gap of 0.6 eV is HSE06's by our DFT code. These values leave out spin–orbit coupling, which hardly changes the ground state's gap.", "A carrier is widely spread in the hybrid. In so small a cell its exchange with itself and the size correction then make its level too deep, so that isn't settled. In our tests such acceptors came out 0.15 to 0.35 eV deeper than measured.", "As the Fermi level rises through the gap, the defect's charge goes from 0 to −1. (0/−1) isn't settled, and came out 0.36 eV above the valence-band top and 0.23 eV below the conduction-band bottom. No positive state was found to be stable in the gap.", "Counting from the valence-band top, the study from r²SCAN's energies, in the same gap, has (0/−1) at 0.29 eV. Not all of that study's levels are settled.", "At a charge of 0, with three unpaired electrons and 80% of the atoms' spin on one Mn, it has 6 S at 2.42 to 2.57 Å, where Sn had 6 S at 2.55 to 2.63 Å. At a charge of −1, with four unpaired electrons and 90% of the atoms' spin on one Mn, it has 6 S at 2.44 to 2.69 Å, where Sn had 6 S at 2.55 to 2.63 Å.", "In HSE06 some of the charge is in a band at a charge of +1, so that state is left out.", "At a charge of 0 a carrier has a wide orbital, which in so small a cell gains up to 0.09 eV too much by exchange with itself, so it may be bound that much less.", "The remaining notes are on the crystal's structure and ground state.", "In r²SCAN, a gap as narrow as this crystal's is often half the real one, or less."]}, "run_times": {"this_property": ["Our DFT code, r²SCAN single point (16 atoms, 24 k-points): 13 s on 4 vCPUs (AMD EPYC).", "Our DFT code, HSE06 single point with band energies, 2 runs (16 atoms, 48 k-points): 2.0 min (bands at 1 k-point) and 2.6 min (bands at 4 k-points) on 32 vCPUs (AMD EPYC).", "Our DFT code, r²SCAN single point with band energies (16 atoms, 72 k-points, bands at 4 k-points): 24 s on 4 vCPUs (AMD EPYC).", "Our DFT code, r²SCAN DFPT permittivity and Born charges with their ground state (16 atoms, 30 k-points): 2.5 min on 16 vCPUs (AMD EPYC).", "Our DFT code, r²SCAN DFPT Γ-point phonons with their ground state (16 atoms, 30 k-points): 21 min on 16 vCPUs (AMD EPYC).", "pydefect, finite-size charge corrections, 32 runs: 2 to 3 s each on 4 vCPUs (AMD EPYC), summing to 86 s.", "Its runs, timed or not, include those on the perfect crystal, and the semilocal search for the defect's structures."]}}